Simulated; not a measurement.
{"material": "amorphous Si₀.₇In₀.₃O₁.₈₅ on 4H-SiC", "family": "amorphous insulators on GaN and silicon carbide", "design": {"channel": "4H-SiC", "host": "Si", "guest": "In", "share": 0.3, "nitrogen": 0}, "what": "one periodic stack of amorphous Si₀.₇In₀.₃O₁.₈₅ and 4H-SiC(0001), with two interfaces", "formula": "In12C120H24O86Si148", "method": "Quenched from the melt with the learned potential PET-MAD, and partly relaxed in r²SCAN with the channel's inner planes held. The barriers use this stack's line-up, HSE06 edges for the channel, and dielectric-dependent PBE0 edges for the vibrating glass. The channel is two mirrored halves, whose backs are capped with hydrogen and face each other across a gap.", "check_against_measurements": {"summary": "Barriers for holes were compared with 18 photoemission values from three groups, mostly of simple oxides on GaN. A change of insulator within one group's values was 0.63 eV off, against 1.03 eV for predicting no change, but among the metal oxides alone it was hardly better than predicting no change. Barriers for electrons failed the same check (1.6 eV off, no better than no change), and oxynitrides, the interface's own dipole and the other properties are unchecked.", "properties": {"barrier for holes": {"bar": "missed, with an error in a change of 0.63 eV, where 0.5 was allowed and predicting no change gives 1.03", "least_change_taken_as_resolved": "0.65 eV"}}, "failed": {"barrier for electrons": "an error in a change of 1.63 eV, against a bar of 0.50 and 1.60 for predicting no change"}}, "known_limit": "Against 12 measured cases on GaN and SiC, ten of this method's conduction edges were within about 0.8 eV, as often high as low. MgO's was about 3 eV too low, and that of an oxide of Al and Ti 1.5 eV too high. So a change in the barrier for electrons between insulators was no better than predicting none.", "caveats": ["By our own rule, a cell is partly crystallised if its cations' strongest Bragg peak is over half a perfect crystal's. Glassy ones have 0.15 to 0.4 of it, and some lie between.", "The hybrid's gaps of these glasses can miss those of real films by about 2 eV either way. Silica's is 9.9 eV against a measured 8.9 (Afanas'ev and Stesmans, 2000), and MgO's barriers on GaN are 2.3 eV for holes and 0.1 for electrons, against a measured 1.2 and 2.8 (Supardan and colleagues, 2019)."], "against_photoemission": "This very pair wasn't compared. In the check's SiO₂ on 4H-SiC, the insulator's conduction edge over the channel's valence edge is 0.13 eV above one group's measured value, and the barrier for holes is 0.88 eV above one group's measured value. This design may miss by another amount.", "quench_ps": 13.8, "partly_crystallised": false, "strongest_bragg_peak_of_the_cations": 0.216, "barriers_ev": {"electrons": null, "holes": null}, "r2scan_gap_at_one_k_point_ev": 0.055, "largest_force_left_ev_angstrom": 0.333, "structure_from_learned_potential": {"lattice_angstrom": [[9.228, 5.328, 0.0], [-9.228, 5.328, 0.0], [0.0, 0.0, 47.644]], "sites_fractional": [["Si", 0.9941, 0.4994, 0.5767], ["Si", 0.1666, 0.8348, 0.5763], ["Si", 0.9974, 0.0043, 0.5767], ["Si", 0.1648, 0.3346, 0.5746], ["Si", 0.3321, 0.6694, 0.574], ["Si", 0.3311, 0.1726, 0.576], ["Si", 0.4979, 0.502, 0.5747], ["Si", 0.6635, 0.8372, 0.577], ["Si", 0.4978, 0.0012, 0.5746], ["Si", 0.6686, 0.3354, 0.5765], ["Si", 0.8284, 0.6701, 0.5758], ["Si", 0.8325, 0.1659, 0.5754], ["C", 0.1619, 0.6661, 0.5622], ["C", 0.3306, 0.0039, 0.5624], ["C", 0.1651, 0.1686, 0.5614], ["C", 0.3315, 0.5022, 0.5613], ["C", 0.4986, 0.8355, 0.561], ["C", 0.5015, 0.3352, 0.5623], ["C", 0.6631, 0.6694, 0.5621], ["C", 0.8307, 0.9995, 0.5617], ["C", 0.6653, 0.1679, 0.5622], ["C", 0.8313, 0.5031, 0.5622], ["C", 0.9997, 0.8355, 0.5634], ["C", 0.999, 0.336, 0.5621], ["Si", 0.1652, 0.6662, 0.5228], ["Si", 0.3325, 0.0009, 0.5228], ["Si", 0.1661, 0.1666, 0.5225], ["Si", 0.333, 0.5004, 0.5222], ["Si", 0.5005, 0.8338, 0.5223], ["Si", 0.5006, 0.3334, 0.5228], ["Si", 0.666, 0.6674, 0.5228], ["Si", 0.8327, 0.9996, 0.5228], ["Si", 0.6663, 0.1668, 0.5228], ["Si", 0.833, 0.5006, 0.5229], ["Si", 0.0002, 0.8338, 0.5233], ["Si", 0.0, 0.3339, 0.5228], ["C", 0.1667, 0.5, 0.5092], ["C", 0.3333, 0.8333, 0.5092], ["C", 0.1667, 1.0, 0.5092], ["C", 0.3333, 0.3333, 0.5092], ["C", 0.5, 0.6667, 0.5092], ["C", 0.5, 0.1667, 0.5092], ["C", 0.6667, 0.5, 0.5092], ["C", 0.8333, 0.8333, 0.5092], ["C", 0.6667, 1.0, 0.5092], ["C", 0.8333, 0.3333, 0.5092], ["C", 0.0, 0.6667, 0.5092], ["C", 0.0, 0.1667, 0.5092], ["Si", 0.1667, 0.5, 0.4695], ["Si", 0.3333, 0.8333, 0.4695], ["Si", 0.1667, 1.0, 0.4695], ["Si", 0.3333, 0.3333, 0.4695], ["Si", 0.5, 0.6667, 0.4695], ["Si", 0.5, 0.1667, 0.4695], ["Si", 0.6667, 0.5, 0.4695], ["Si", 0.8333, 0.8333, 0.4695], ["Si", 0.6667, 1.0, 0.4695], ["Si", 0.8333, 0.3333, 0.4695], ["Si", 0.0, 0.6667, 0.4695], ["Si", 0.0, 0.1667, 0.4695], ["C", 0.1667, 0.6667, 0.4563], ["C", 0.3333, 0.0, 0.4563], ["C", 0.1667, 0.1667, 0.4563], ["C", 0.3333, 0.5, 0.4563], ["C", 0.5, 0.8333, 0.4563], ["C", 0.5, 0.3333, 0.4563], ["C", 0.6667, 0.6667, 0.4563], ["C", 0.8333, 0.0, 0.4563], ["C", 0.6667, 0.1667, 0.4563], ["C", 0.8333, 0.5, 0.4563], ["C", 0.0, 0.8333, 0.4563], ["C", 0.0, 0.3333, 0.4563], ["Si", 0.1667, 0.6667, 0.4166], ["Si", 0.3333, 0.0, 0.4166], ["Si", 0.1667, 0.1667, 0.4166], ["Si", 0.3333, 0.5, 0.4166], ["Si", 0.5, 0.8333, 0.4166], ["Si", 0.5, 0.3333, 0.4166], ["Si", 0.6667, 0.6667, 0.4166], ["Si", 0.8333, 0.0, 0.4166], ["Si", 0.6667, 0.1667, 0.4166], ["Si", 0.8333, 0.5, 0.4166], ["Si", 0.0, 0.8333, 0.4166], ["Si", 0.0, 0.3333, 0.4166], ["C", 1.0, 0.5, 0.4035], ["C", 0.1667, 0.8333, 0.4035], ["C", 0.0, 0.0, 0.4035], ["C", 0.1667, 0.3333, 0.4035], ["C", 0.3333, 0.6667, 0.4035], ["C", 0.3333, 0.1667, 0.4035], ["C", 0.5, 0.5, 0.4035], ["C", 0.6667, 0.8333, 0.4035], ["C", 0.5, 1.0, 0.4035], ["C", 0.6667, 0.3333, 0.4035], ["C", 0.8333, 0.6667, 0.4035], ["C", 0.8333, 0.1667, 0.4035], ["Si", 1.0, 0.5, 0.3638], ["Si", 0.1667, 0.8333, 0.3638], ["Si", 0.0, 0.0, 0.3638], ["Si", 0.1667, 0.3333, 0.3638], ["Si", 0.3333, 0.6667, 0.3638], ["Si", 0.3333, 0.1667, 0.3638], ["Si", 0.5, 0.5, 0.3638], ["Si", 0.6667, 0.8333, 0.3638], ["Si", 0.5, 1.0, 0.3638], ["Si", 0.6667, 0.3333, 0.3638], ["Si", 0.8333, 0.6667, 0.3638], ["Si", 0.8333, 0.1667, 0.3638], ["C", 0.1667, 0.6667, 0.3506], ["C", 0.3333, 0.0, 0.3506], ["C", 0.1667, 0.1667, 0.3506], ["C", 0.3333, 0.5, 0.3506], ["C", 0.5, 0.8333, 0.3506], ["C", 0.5, 0.3333, 0.3506], ["C", 0.6667, 0.6667, 0.3506], ["C", 0.8333, 0.0, 0.3506], ["C", 0.6667, 0.1667, 0.3506], ["C", 0.8333, 0.5, 0.3506], ["C", 0.0, 0.8333, 0.3506], ["C", 0.0, 0.3333, 0.3506], ["H", 0.1667, 0.6667, 0.3281], ["H", 0.3333, 0.0, 0.3281], ["H", 0.1667, 0.1667, 0.3281], ["H", 0.3333, 0.5, 0.3281], ["H", 0.5, 0.8333, 0.3281], ["H", 0.5, 0.3333, 0.3281], ["H", 0.6667, 0.6667, 0.3281], ["H", 0.8333, 0.0, 0.3281], ["H", 0.6667, 0.1667, 0.3281], ["H", 0.8333, 0.5, 0.3281], ["H", 0.0, 0.8333, 0.3281], ["H", 0.0, 0.3333, 0.3281], ["Si", 0.0006, 0.5032, 0.002], ["Si", 0.1657, 0.8313, 0.9998], ["Si", 0.9931, 0.0042, 0.9974], ["Si", 0.1638, 0.3378, 0.9976], ["Si", 0.3336, 0.6755, 0.9987], ["Si", 0.3421, 0.1622, 0.9967], ["Si", 0.5042, 0.5033, 0.9985], ["Si", 0.6673, 0.8383, 0.0007], ["Si", 0.5048, 0.002, 0.0031], ["Si", 0.6665, 0.3416, 0.9994], ["Si", 0.8393, 0.6751, 0.9993], ["Si", 0.8342, 0.174, 0.003], ["C", 0.1669, 0.6683, 0.0142], ["C", 0.3332, 0.9985, 0.0134], ["C", 0.1701, 0.1689, 0.0086], ["C", 0.3347, 0.5045, 0.0103], ["C", 0.5007, 0.8336, 0.0144], ["C", 0.4975, 0.3338, 0.0126], ["C", 0.6689, 0.67, 0.0127], ["C", 0.8331, 0.0046, 0.0141], ["C", 0.6677, 0.1751, 0.0143], ["C", 0.8338, 0.5053, 0.0132], ["C", 0.003, 0.8417, 0.0124], ["C", 0.0036, 0.3376, 0.0151], ["Si", 0.167, 0.6671, 0.0532], ["Si", 0.3326, 0.9999, 0.0528], ["Si", 0.1676, 0.167, 0.0511], ["Si", 0.3333, 0.5007, 0.0516], ["Si", 0.4998, 0.8326, 0.0533], ["Si", 0.499, 0.3329, 0.0523], ["Si", 0.667, 0.6669, 0.0524], ["Si", 0.8336, 0.0004, 0.0532], ["Si", 0.6669, 0.1689, 0.0534], ["Si", 0.833, 0.5009, 0.0528], ["Si", 0.0005, 0.8352, 0.0523], ["Si", 0.0013, 0.3342, 0.0536], ["C", 0.1667, 0.5, 0.0659], ["C", 0.3333, 0.8333, 0.0659], ["C", 0.1667, 1.0, 0.0659], ["C", 0.3333, 0.3333, 0.0659], ["C", 0.5, 0.6667, 0.0659], ["C", 0.5, 0.1667, 0.0659], ["C", 0.6667, 0.5, 0.0659], ["C", 0.8333, 0.8333, 0.0659], ["C", 0.6667, 1.0, 0.0659], ["C", 0.8333, 0.3333, 0.0659], ["C", 0.0, 0.6667, 0.0659], ["C", 0.0, 0.1667, 0.0659], ["Si", 0.1667, 0.5, 0.1057], ["Si", 0.3333, 0.8333, 0.1057], ["Si", 0.1667, 1.0, 0.1057], ["Si", 0.3333, 0.3333, 0.1057], ["Si", 0.5, 0.6667, 0.1057], ["Si", 0.5, 0.1667, 0.1057], ["Si", 0.6667, 0.5, 0.1057], ["Si", 0.8333, 0.8333, 0.1057], ["Si", 0.6667, 1.0, 0.1057], ["Si", 0.8333, 0.3333, 0.1057], ["Si", 0.0, 0.6667, 0.1057], ["Si", 0.0, 0.1667, 0.1057], ["C", 0.1667, 0.6667, 0.1189], ["C", 0.3333, 0.0, 0.1189], ["C", 0.1667, 0.1667, 0.1189], ["C", 0.3333, 0.5, 0.1189], ["C", 0.5, 0.8333, 0.1189], ["C", 0.5, 0.3333, 0.1189], ["C", 0.6667, 0.6667, 0.1189], ["C", 0.8333, 0.0, 0.1189], ["C", 0.6667, 0.1667, 0.1189], ["C", 0.8333, 0.5, 0.1189], ["C", 0.0, 0.8333, 0.1189], ["C", 0.0, 0.3333, 0.1189], ["Si", 0.1667, 0.6667, 0.1586], ["Si", 0.3333, 0.0, 0.1586], ["Si", 0.1667, 0.1667, 0.1586], ["Si", 0.3333, 0.5, 0.1586], ["Si", 0.5, 0.8333, 0.1586], ["Si", 0.5, 0.3333, 0.1586], ["Si", 0.6667, 0.6667, 0.1586], ["Si", 0.8333, 0.0, 0.1586], ["Si", 0.6667, 0.1667, 0.1586], ["Si", 0.8333, 0.5, 0.1586], ["Si", 0.0, 0.8333, 0.1586], ["Si", 0.0, 0.3333, 0.1586], ["C", 1.0, 0.5, 0.1716], ["C", 0.1667, 0.8333, 0.1716], ["C", 0.0, 0.0, 0.1716], ["C", 0.1667, 0.3333, 0.1716], ["C", 0.3333, 0.6667, 0.1716], ["C", 0.3333, 0.1667, 0.1716], ["C", 0.5, 0.5, 0.1716], ["C", 0.6667, 0.8333, 0.1716], ["C", 0.5, 1.0, 0.1716], ["C", 0.6667, 0.3333, 0.1716], ["C", 0.8333, 0.6667, 0.1716], ["C", 0.8333, 0.1667, 0.1716], ["Si", 1.0, 0.5, 0.2114], ["Si", 0.1667, 0.8333, 0.2114], ["Si", 0.0, 0.0, 0.2114], ["Si", 0.1667, 0.3333, 0.2114], ["Si", 0.3333, 0.6667, 0.2114], ["Si", 0.3333, 0.1667, 0.2114], ["Si", 0.5, 0.5, 0.2114], ["Si", 0.6667, 0.8333, 0.2114], ["Si", 0.5, 1.0, 0.2114], ["Si", 0.6667, 0.3333, 0.2114], ["Si", 0.8333, 0.6667, 0.2114], ["Si", 0.8333, 0.1667, 0.2114], ["C", 0.1667, 0.6667, 0.2246], ["C", 0.3333, 0.0, 0.2246], ["C", 0.1667, 0.1667, 0.2246], ["C", 0.3333, 0.5, 0.2246], ["C", 0.5, 0.8333, 0.2246], ["C", 0.5, 0.3333, 0.2246], ["C", 0.6667, 0.6667, 0.2246], ["C", 0.8333, 0.0, 0.2246], ["C", 0.6667, 0.1667, 0.2246], ["C", 0.8333, 0.5, 0.2246], ["C", 0.0, 0.8333, 0.2246], ["C", 0.0, 0.3333, 0.2246], ["H", 0.1667, 0.6667, 0.2471], ["H", 0.3333, 0.0, 0.2471], ["H", 0.1667, 0.1667, 0.2471], ["H", 0.3333, 0.5, 0.2471], ["H", 0.5, 0.8333, 0.2471], ["H", 0.5, 0.3333, 0.2471], ["H", 0.6667, 0.6667, 0.2471], ["H", 0.8333, 0.0, 0.2471], ["H", 0.6667, 0.1667, 0.2471], ["H", 0.8333, 0.5, 0.2471], ["H", 0.0, 0.8333, 0.2471], ["H", 0.0, 0.3333, 0.2471], ["O", 0.1835, 0.3384, 0.6088], ["O", 0.0273, 0.0836, 0.6719], ["O", 0.3239, 0.5984, 0.82], ["O", 0.9011, 0.0419, 0.8131], ["O", 0.344, 0.3474, 0.8705], ["In", 0.5725, 0.811, 0.6509], ["O", 0.2352, 0.8974, 0.7799], ["O", 0.8401, 0.3041, 0.6548], ["O", 0.8253, 0.5734, 0.7154], ["O", 0.7702, 0.0374, 0.9243], ["O", 0.7189, 0.2524, 0.8337], ["In", 0.2667, 0.2169, 0.8373], ["O", 0.3326, 0.2023, 0.6099], ["O", 0.285, 0.7666, 0.8532], ["In", 0.4297, 0.0752, 0.7895], ["O", 0.5126, 0.99, 0.7032], ["Si", 0.3383, 0.8345, 0.6223], ["Si", 0.6687, 0.8014, 0.7531], ["Si", 0.6408, 0.705, 0.8532], ["O", 0.7428, 0.1981, 0.8827], ["In", 0.4819, 0.5, 0.6831], ["O", 0.6533, 0.6587, 0.6564], ["O", 0.0852, 0.6171, 0.8135], ["O", 0.7913, 0.9585, 0.7643], ["O", 0.2191, 0.5049, 0.7661], ["O", 0.9958, 0.4898, 0.9678], ["O", 0.0046, 0.7485, 0.9144], ["O", 0.9727, 0.4898, 0.6108], ["Si", 0.1871, 0.3507, 0.7796], ["Si", 0.3979, 0.3171, 0.74], ["O", 0.7912, 0.4858, 0.8035], ["O", 0.6569, 0.3577, 0.9653], ["Si", 0.5008, 0.4081, 0.884], ["Si", 0.4575, 0.872, 0.8432], ["O", 0.1, 0.0111, 0.8419], ["O", 0.6734, 0.8527, 0.9669], ["Si", 0.6851, 0.4106, 0.7182], ["O", 0.7374, 0.5402, 0.9244], ["O", 0.9193, 0.3266, 0.7996], ["In", 0.3917, 0.7013, 0.7825], ["O", 0.4809, 0.7121, 0.6923], ["O", 0.4738, 0.4855, 0.6085], ["O", 0.8112, 0.8359, 0.8546], ["Si", 0.9403, 0.9942, 0.8446], ["Si", 0.945, 0.0568, 0.7801], ["O", 0.5234, 0.5035, 0.9644], ["O", 0.3552, 0.1475, 0.7385], ["O", 0.17, 0.3144, 0.8131], ["O", 0.8158, 0.5305, 0.6509], ["O", 0.498, 0.03, 0.8568], ["Si", 0.2488, 0.7607, 0.9432], ["Si", 0.0488, 0.9466, 0.6753], ["In", 0.0565, 0.6354, 0.8868], ["Si", 0.7544, 0.1754, 0.9156], ["O", 0.4405, 0.251, 0.8119], ["Si", 0.9368, 0.6206, 0.8215], ["O", 0.3765, 0.1424, 0.9628], ["O", 0.1804, 0.6379, 0.9198], ["O", 0.6877, 0.3407, 0.6105], ["In", 0.9137, 0.0986, 0.6391], ["O", 0.0047, 0.8694, 0.7072], ["O", 0.9569, 0.0052, 0.9636], ["In", 0.3052, 0.9801, 0.7098], ["O", 0.614, 0.6078, 0.8261], ["O", 0.3823, 0.8287, 0.6536], ["O", 0.8068, 0.8181, 0.924], ["In", 0.1373, 0.4715, 0.7176], ["O", 0.2168, 0.9884, 0.6735], ["O", 0.476, 0.9814, 0.6083], ["O", 0.337, 0.3431, 0.7708], ["In", 0.5682, 0.4707, 0.7941], ["Si", 0.9807, 0.3431, 0.9541], ["Si", 0.8295, 0.4097, 0.6322], ["O", 0.7456, 0.7532, 0.73], ["O", 0.192, 0.8328, 0.6105], ["Si", 0.6229, 0.199, 0.8619], ["O", 0.6612, 0.8428, 0.6104], ["Si", 0.1997, 0.6115, 0.8356], ["O", 0.3314, 0.7022, 0.9651], ["O", 0.5222, 0.0059, 0.9698], ["O", 0.0573, 0.9987, 0.7757], ["Si", 0.5961, 0.4362, 0.9429], ["O", 0.4641, 0.8985, 0.8084], ["O", 0.1015, 0.4889, 0.8589], ["O", 0.9785, 0.7455, 0.7543], ["O", 0.939, 0.8158, 0.6547], ["O", 0.574, 0.3748, 0.6928], ["O", 0.8359, 0.1739, 0.6084], ["O", 0.8587, 0.6932, 0.966], ["O", 0.5749, 0.6689, 0.7747], ["Si", 0.7648, 0.3146, 0.8017], ["O", 0.5803, 0.4111, 0.7467], ["Si", 0.8047, 0.936, 0.9443], ["O", 0.0394, 0.2175, 0.7656], ["Si", 0.4499, 0.8187, 0.7121], ["O", 0.5312, 0.8242, 0.743], ["O", 0.3292, 0.3695, 0.6552], ["Si", 0.802, 0.671, 0.6433], ["O", 0.7318, 0.0077, 0.6657], ["O", 0.3486, 0.3974, 0.7179], ["O", 0.594, 0.5862, 0.8793], ["O", 0.9996, 0.015, 0.6098], ["O", 0.5708, 0.3113, 0.8708], ["In", 0.9789, 0.2859, 0.8379], ["Si", 0.4595, 0.065, 0.9456], ["O", 0.9535, 0.127, 0.8636], ["Si", 0.3299, 0.3458, 0.6229], ["O", 0.641, 0.219, 0.7798], ["Si", 0.8619, 0.7049, 0.9312], ["O", 0.965, 0.7696, 0.807], ["O", 0.5547, 0.8016, 0.8534], ["O", 0.9149, 0.6072, 0.8546], ["O", 0.3336, 0.6892, 0.6079], ["O", 0.48, 0.3615, 0.9177], ["O", 0.1626, 0.8101, 0.9661], ["O", 0.9124, 0.321, 0.9231], ["O", 0.8461, 0.1995, 0.9694], ["O", 0.7375, 0.294, 0.7193], ["In", 0.7044, 0.164, 0.6853], ["O", 0.812, 0.674, 0.6091], ["Si", 0.067, 0.854, 0.7801], ["Si", 0.8899, 0.7369, 0.7263], ["O", 0.1285, 0.3408, 0.9636], ["O", 0.6025, 0.1645, 0.9266], ["O", 0.2849, 0.7739, 0.7205], ["O", 0.3517, 0.9204, 0.9282]]}, "structure_after_r2scan": {"lattice_angstrom": [[9.228, 5.328, 0.0], [-9.228, 5.328, 0.0], [0.0, 0.0, 47.644]], "sites_fractional": [["Si", 0.9918, 0.4942, 0.5769], ["Si", 0.1644, 0.8311, 0.5756], ["Si", 0.9984, 0.0002, 0.5762], ["Si", 0.1647, 0.332, 0.5748], ["Si", 0.3328, 0.667, 0.5742], ["Si", 0.3307, 0.1688, 0.5754], ["Si", 0.4966, 0.4983, 0.5747], ["Si", 0.6655, 0.8348, 0.5761], ["Si", 0.4966, 0.9983, 0.5747], ["Si", 0.6661, 0.3306, 0.5756], ["Si", 0.8276, 0.6649, 0.5748], ["Si", 0.8321, 0.1631, 0.5754], ["C", 0.1612, 0.6617, 0.5629], ["C", 0.3295, 0.0003, 0.5623], ["C", 0.164, 0.1654, 0.5615], ["C", 0.3309, 0.5, 0.5616], ["C", 0.4988, 0.8329, 0.5615], ["C", 0.5001, 0.3323, 0.5621], ["C", 0.662, 0.6659, 0.5622], ["C", 0.8312, 0.9971, 0.5617], ["C", 0.6639, 0.1636, 0.5622], ["C", 0.8302, 0.4986, 0.5621], ["C", 0.9978, 0.831, 0.5629], ["C", 0.998, 0.3323, 0.5625], ["Si", 0.165, 0.6653, 0.5229], ["Si", 0.3327, 0.0007, 0.5227], ["Si", 0.1662, 0.1664, 0.5225], ["Si", 0.3331, 0.5004, 0.5223], ["Si", 0.5007, 0.8337, 0.5224], ["Si", 0.5006, 0.3333, 0.5226], ["Si", 0.6657, 0.6668, 0.5226], ["Si", 0.8332, 0.9997, 0.5227], ["Si", 0.6663, 0.1661, 0.5226], ["Si", 0.8332, 0.5, 0.5226], ["Si", 0.0002, 0.8335, 0.5229], ["Si", 0.0002, 0.3337, 0.5228], ["C", 0.1667, 0.5, 0.5092], ["C", 0.3333, 0.8333, 0.5092], ["C", 0.1667, 1.0, 0.5092], ["C", 0.3333, 0.3333, 0.5092], ["C", 0.5, 0.6667, 0.5092], ["C", 0.5, 0.1667, 0.5092], ["C", 0.6667, 0.5, 0.5092], ["C", 0.8333, 0.8333, 0.5092], ["C", 0.6667, 1.0, 0.5092], ["C", 0.8333, 0.3333, 0.5092], ["C", 0.0, 0.6667, 0.5092], ["C", 0.0, 0.1667, 0.5092], ["Si", 0.1667, 0.5, 0.4695], ["Si", 0.3333, 0.8333, 0.4695], ["Si", 0.1667, 1.0, 0.4695], ["Si", 0.3333, 0.3333, 0.4695], ["Si", 0.5, 0.6667, 0.4695], ["Si", 0.5, 0.1667, 0.4695], ["Si", 0.6667, 0.5, 0.4695], ["Si", 0.8333, 0.8333, 0.4695], ["Si", 0.6667, 1.0, 0.4695], ["Si", 0.8333, 0.3333, 0.4695], ["Si", 0.0, 0.6667, 0.4695], ["Si", 0.0, 0.1667, 0.4695], ["C", 0.1667, 0.6667, 0.4563], ["C", 0.3333, 0.0, 0.4563], ["C", 0.1667, 0.1667, 0.4563], ["C", 0.3333, 0.5, 0.4563], ["C", 0.5, 0.8333, 0.4563], ["C", 0.5, 0.3333, 0.4563], ["C", 0.6667, 0.6667, 0.4563], ["C", 0.8333, 0.0, 0.4563], ["C", 0.6667, 0.1667, 0.4563], ["C", 0.8333, 0.5, 0.4563], ["C", 0.0, 0.8333, 0.4563], ["C", 0.0, 0.3333, 0.4563], ["Si", 0.1667, 0.6667, 0.4166], ["Si", 0.3333, 0.0, 0.4166], ["Si", 0.1667, 0.1667, 0.4166], ["Si", 0.3333, 0.5, 0.4166], ["Si", 0.5, 0.8333, 0.4166], ["Si", 0.5, 0.3333, 0.4166], ["Si", 0.6667, 0.6667, 0.4166], ["Si", 0.8333, 0.0, 0.4166], ["Si", 0.6667, 0.1667, 0.4166], ["Si", 0.8333, 0.5, 0.4166], ["Si", 0.0, 0.8333, 0.4166], ["Si", 0.0, 0.3333, 0.4166], ["C", 1.0, 0.5, 0.4035], ["C", 0.1667, 0.8333, 0.4035], ["C", 0.0, 0.0, 0.4035], ["C", 0.1667, 0.3333, 0.4035], ["C", 0.3333, 0.6667, 0.4035], ["C", 0.3333, 0.1667, 0.4035], ["C", 0.5, 0.5, 0.4035], ["C", 0.6667, 0.8333, 0.4035], ["C", 0.5, 1.0, 0.4035], ["C", 0.6667, 0.3333, 0.4035], ["C", 0.8333, 0.6667, 0.4035], ["C", 0.8333, 0.1667, 0.4035], ["Si", 1.0, 0.5, 0.3638], ["Si", 0.1667, 0.8333, 0.3638], ["Si", 0.0, 0.0, 0.3638], ["Si", 0.1667, 0.3333, 0.3638], ["Si", 0.3333, 0.6667, 0.3638], ["Si", 0.3333, 0.1667, 0.3638], ["Si", 0.5, 0.5, 0.3638], ["Si", 0.6667, 0.8333, 0.3638], ["Si", 0.5, 1.0, 0.3638], ["Si", 0.6667, 0.3333, 0.3638], ["Si", 0.8333, 0.6667, 0.3638], ["Si", 0.8333, 0.1667, 0.3638], ["C", 0.1667, 0.6667, 0.3506], ["C", 0.3333, 0.0, 0.3506], ["C", 0.1667, 0.1667, 0.3506], ["C", 0.3333, 0.5, 0.3506], ["C", 0.5, 0.8333, 0.3506], ["C", 0.5, 0.3333, 0.3506], ["C", 0.6667, 0.6667, 0.3506], ["C", 0.8333, 0.0, 0.3506], ["C", 0.6667, 0.1667, 0.3506], ["C", 0.8333, 0.5, 0.3506], ["C", 0.0, 0.8333, 0.3506], ["C", 0.0, 0.3333, 0.3506], ["H", 0.1667, 0.6667, 0.3281], ["H", 0.3333, 0.0, 0.3281], ["H", 0.1667, 0.1667, 0.3281], ["H", 0.3333, 0.5, 0.3281], ["H", 0.5, 0.8333, 0.3281], ["H", 0.5, 0.3333, 0.3281], ["H", 0.6667, 0.6667, 0.3281], ["H", 0.8333, 0.0, 0.3281], ["H", 0.6667, 0.1667, 0.3281], ["H", 0.8333, 0.5, 0.3281], ["H", 0.0, 0.8333, 0.3281], ["H", 0.0, 0.3333, 0.3281], ["Si", 0.0006, 0.5015, 0.0024], ["Si", 0.1657, 0.8283, 0.9999], ["Si", 0.9949, 0.0013, 0.998], ["Si", 0.1644, 0.3353, 0.998], ["Si", 0.3345, 0.6731, 0.9994], ["Si", 0.3426, 0.159, 0.997], ["Si", 0.5019, 0.4987, 0.9989], ["Si", 0.6679, 0.8354, 0.0007], ["Si", 0.5054, 0.9995, 0.0032], ["Si", 0.6666, 0.3378, 0.0001], ["Si", 0.8378, 0.6708, 0.9998], ["Si", 0.8338, 0.1714, 0.0028], ["C", 0.167, 0.666, 0.0143], ["C", 0.3333, 0.9954, 0.0134], ["C", 0.1711, 0.1669, 0.0086], ["C", 0.3344, 0.5019, 0.0105], ["C", 0.5021, 0.8318, 0.0144], ["C", 0.4977, 0.3311, 0.0128], ["C", 0.6676, 0.6666, 0.0124], ["C", 0.8336, 0.0028, 0.0139], ["C", 0.668, 0.1722, 0.0143], ["C", 0.8338, 0.5026, 0.0134], ["C", 0.0026, 0.8383, 0.0123], ["C", 0.0031, 0.3351, 0.0149], ["Si", 0.1669, 0.6666, 0.0532], ["Si", 0.3326, 0.9992, 0.0528], ["Si", 0.1679, 0.1666, 0.0513], ["Si", 0.3332, 0.5002, 0.0518], ["Si", 0.5001, 0.8323, 0.0533], ["Si", 0.499, 0.3323, 0.0525], ["Si", 0.6667, 0.6663, 0.0524], ["Si", 0.8334, 0.0002, 0.0531], ["Si", 0.667, 0.1684, 0.0535], ["Si", 0.8329, 0.5004, 0.053], ["Si", 0.0006, 0.8346, 0.0523], ["Si", 0.0011, 0.3338, 0.0536], ["C", 0.1667, 0.5, 0.0659], ["C", 0.3333, 0.8333, 0.0659], ["C", 0.1667, 1.0, 0.0659], ["C", 0.3333, 0.3333, 0.0659], ["C", 0.5, 0.6667, 0.0659], ["C", 0.5, 0.1667, 0.0659], ["C", 0.6667, 0.5, 0.0659], ["C", 0.8333, 0.8333, 0.0659], ["C", 0.6667, 1.0, 0.0659], ["C", 0.8333, 0.3333, 0.0659], ["C", 0.0, 0.6667, 0.0659], ["C", 0.0, 0.1667, 0.0659], ["Si", 0.1667, 0.5, 0.1057], ["Si", 0.3333, 0.8333, 0.1057], ["Si", 0.1667, 1.0, 0.1057], ["Si", 0.3333, 0.3333, 0.1057], ["Si", 0.5, 0.6667, 0.1057], ["Si", 0.5, 0.1667, 0.1057], ["Si", 0.6667, 0.5, 0.1057], ["Si", 0.8333, 0.8333, 0.1057], ["Si", 0.6667, 1.0, 0.1057], ["Si", 0.8333, 0.3333, 0.1057], ["Si", 0.0, 0.6667, 0.1057], ["Si", 0.0, 0.1667, 0.1057], ["C", 0.1667, 0.6667, 0.1189], ["C", 0.3333, 0.0, 0.1189], ["C", 0.1667, 0.1667, 0.1189], ["C", 0.3333, 0.5, 0.1189], ["C", 0.5, 0.8333, 0.1189], ["C", 0.5, 0.3333, 0.1189], ["C", 0.6667, 0.6667, 0.1189], ["C", 0.8333, 0.0, 0.1189], ["C", 0.6667, 0.1667, 0.1189], ["C", 0.8333, 0.5, 0.1189], ["C", 0.0, 0.8333, 0.1189], ["C", 0.0, 0.3333, 0.1189], ["Si", 0.1667, 0.6667, 0.1586], ["Si", 0.3333, 0.0, 0.1586], ["Si", 0.1667, 0.1667, 0.1586], ["Si", 0.3333, 0.5, 0.1586], ["Si", 0.5, 0.8333, 0.1586], ["Si", 0.5, 0.3333, 0.1586], ["Si", 0.6667, 0.6667, 0.1586], ["Si", 0.8333, 0.0, 0.1586], ["Si", 0.6667, 0.1667, 0.1586], ["Si", 0.8333, 0.5, 0.1586], ["Si", 0.0, 0.8333, 0.1586], ["Si", 0.0, 0.3333, 0.1586], ["C", 1.0, 0.5, 0.1716], ["C", 0.1667, 0.8333, 0.1716], ["C", 0.0, 0.0, 0.1716], ["C", 0.1667, 0.3333, 0.1716], ["C", 0.3333, 0.6667, 0.1716], ["C", 0.3333, 0.1667, 0.1716], ["C", 0.5, 0.5, 0.1716], ["C", 0.6667, 0.8333, 0.1716], ["C", 0.5, 1.0, 0.1716], ["C", 0.6667, 0.3333, 0.1716], ["C", 0.8333, 0.6667, 0.1716], ["C", 0.8333, 0.1667, 0.1716], ["Si", 1.0, 0.5, 0.2114], ["Si", 0.1667, 0.8333, 0.2114], ["Si", 0.0, 0.0, 0.2114], ["Si", 0.1667, 0.3333, 0.2114], ["Si", 0.3333, 0.6667, 0.2114], ["Si", 0.3333, 0.1667, 0.2114], ["Si", 0.5, 0.5, 0.2114], ["Si", 0.6667, 0.8333, 0.2114], ["Si", 0.5, 1.0, 0.2114], ["Si", 0.6667, 0.3333, 0.2114], ["Si", 0.8333, 0.6667, 0.2114], ["Si", 0.8333, 0.1667, 0.2114], ["C", 0.1667, 0.6667, 0.2246], ["C", 0.3333, 0.0, 0.2246], ["C", 0.1667, 0.1667, 0.2246], ["C", 0.3333, 0.5, 0.2246], ["C", 0.5, 0.8333, 0.2246], ["C", 0.5, 0.3333, 0.2246], ["C", 0.6667, 0.6667, 0.2246], ["C", 0.8333, 0.0, 0.2246], ["C", 0.6667, 0.1667, 0.2246], ["C", 0.8333, 0.5, 0.2246], ["C", 0.0, 0.8333, 0.2246], ["C", 0.0, 0.3333, 0.2246], ["H", 0.1667, 0.6667, 0.2471], ["H", 0.3333, 0.0, 0.2471], ["H", 0.1667, 0.1667, 0.2471], ["H", 0.3333, 0.5, 0.2471], ["H", 0.5, 0.8333, 0.2471], ["H", 0.5, 0.3333, 0.2471], ["H", 0.6667, 0.6667, 0.2471], ["H", 0.8333, 0.0, 0.2471], ["H", 0.6667, 0.1667, 0.2471], ["H", 0.8333, 0.5, 0.2471], ["H", 0.0, 0.8333, 0.2471], ["H", 0.0, 0.3333, 0.2471], ["O", 0.1847, 0.3343, 0.6091], ["O", 0.9821, 0.0405, 0.6729], ["O", 0.3047, 0.5227, 0.8289], ["O", 0.8933, 0.9776, 0.8149], ["O", 0.3159, 0.2685, 0.8739], ["In", 0.5372, 0.7747, 0.646], ["O", 0.238, 0.847, 0.7853], ["O", 0.8168, 0.2801, 0.6552], ["O", 0.8318, 0.5388, 0.7163], ["O", 0.7874, 0.0368, 0.9248], ["O", 0.6538, 0.1542, 0.8333], ["In", 0.2483, 0.1313, 0.8416], ["O", 0.332, 0.1947, 0.6096], ["O", 0.2744, 0.7102, 0.8581], ["In", 0.438, 0.0062, 0.7964], ["O", 0.4726, 0.9505, 0.7026], ["Si", 0.3295, 0.8324, 0.6223], ["Si", 0.6841, 0.7878, 0.7482], ["Si", 0.6211, 0.6352, 0.8519], ["O", 0.758, 0.1802, 0.8823], ["In", 0.4887, 0.4882, 0.6812], ["O", 0.6469, 0.6442, 0.6546], ["O", 0.0775, 0.5535, 0.8181], ["O", 0.8043, 0.9299, 0.7644], ["O", 0.2283, 0.4592, 0.7755], ["O", 0.9956, 0.4888, 0.9679], ["O", 0.9894, 0.7142, 0.9147], ["O", 0.9635, 0.4755, 0.6113], ["Si", 0.1922, 0.2969, 0.7856], ["Si", 0.4038, 0.2967, 0.7403], ["O", 0.78, 0.4178, 0.8088], ["O", 0.6573, 0.3499, 0.9656], ["Si", 0.4774, 0.3384, 0.8856], ["Si", 0.4485, 0.8107, 0.8513], ["O", 0.0807, 0.9268, 0.8434], ["O", 0.6776, 0.8472, 0.9666], ["Si", 0.6845, 0.3823, 0.7192], ["O", 0.7173, 0.5313, 0.9244], ["O", 0.902, 0.2532, 0.8091], ["In", 0.4362, 0.6376, 0.7976], ["O", 0.4586, 0.676, 0.6878], ["O", 0.471, 0.4797, 0.6089], ["O", 0.7915, 0.758, 0.8519], ["Si", 0.9255, 0.9199, 0.8453], ["Si", 0.9495, 0.0084, 0.7827], ["O", 0.5114, 0.4873, 0.9645], ["O", 0.3362, 0.1295, 0.733], ["O", 0.1686, 0.2478, 0.8183], ["O", 0.798, 0.5062, 0.6508], ["O", 0.4966, 0.961, 0.8679], ["Si", 0.2503, 0.7552, 0.944], ["Si", 0.0344, 0.9247, 0.6731], ["In", 0.0258, 0.5741, 0.8926], ["Si", 0.7633, 0.1687, 0.9167], ["O", 0.4191, 0.1748, 0.815], ["Si", 0.9316, 0.5622, 0.8242], ["O", 0.3799, 0.1366, 0.9632], ["O", 0.1845, 0.6278, 0.9213], ["O", 0.6781, 0.3264, 0.6098], ["In", 0.873, 0.043, 0.6364], ["O", 0.0277, 0.8393, 0.7048], ["O", 0.9621, 0.9998, 0.964], ["In", 0.3008, 0.9856, 0.7018], ["O", 0.5743, 0.5583, 0.8202], ["O", 0.3625, 0.8199, 0.6541], ["O", 0.8141, 0.8136, 0.9236], ["In", 0.2287, 0.4879, 0.7319], ["O", 0.2058, 0.9931, 0.6671], ["O", 0.4715, 0.9764, 0.6089], ["O", 0.3455, 0.3036, 0.7734], ["In", 0.5601, 0.3803, 0.7973], ["Si", 0.9846, 0.344, 0.9547], ["Si", 0.817, 0.3882, 0.6316], ["O", 0.7718, 0.7337, 0.7287], ["O", 0.1841, 0.8262, 0.61], ["Si", 0.6075, 0.1349, 0.8657], ["O", 0.6704, 0.8423, 0.6104], ["Si", 0.186, 0.5524, 0.842], ["O", 0.3346, 0.7005, 0.9658], ["O", 0.5267, 0.0029, 0.9698], ["O", 0.061, 0.9489, 0.7793], ["Si", 0.5865, 0.42, 0.9442], ["O", 0.4683, 0.8403, 0.8167], ["O", 0.0848, 0.4319, 0.8655], ["O", 0.002, 0.7163, 0.7525], ["O", 0.9308, 0.7874, 0.6542], ["O", 0.5611, 0.3565, 0.6968], ["O", 0.8336, 0.1649, 0.6088], ["O", 0.8524, 0.6819, 0.9661], ["O", 0.571, 0.6525, 0.7671], ["Si", 0.7506, 0.2453, 0.8065], ["O", 0.5826, 0.3762, 0.7492], ["Si", 0.8125, 0.9289, 0.9449], ["O", 0.0472, 0.1738, 0.7701], ["Si", 0.4526, 0.7899, 0.7103], ["O", 0.588, 0.8412, 0.7317], ["O", 0.3295, 0.3509, 0.6556], ["Si", 0.7922, 0.6486, 0.6417], ["O", 0.6948, 0.9669, 0.6644], ["O", 0.3621, 0.4006, 0.7217], ["O", 0.5763, 0.5054, 0.8742], ["O", 0.9984, 0.0014, 0.6097], ["O", 0.5437, 0.238, 0.8733], ["In", 0.9842, 0.2277, 0.8461], ["Si", 0.462, 0.0594, 0.9458], ["O", 0.9406, 0.0468, 0.8664], ["Si", 0.3276, 0.3356, 0.6226], ["O", 0.6348, 0.1722, 0.7813], ["Si", 0.8527, 0.6892, 0.9319], ["O", 0.9544, 0.6981, 0.8054], ["O", 0.5396, 0.7297, 0.8583], ["O", 0.9034, 0.554, 0.857], ["O", 0.34, 0.6904, 0.6089], ["O", 0.4728, 0.3233, 0.9196], ["O", 0.1617, 0.805, 0.966], ["O", 0.9173, 0.3248, 0.9228], ["O", 0.8467, 0.2, 0.9687], ["O", 0.7181, 0.2524, 0.7188], ["In", 0.6882, 0.1296, 0.6841], ["O", 0.8081, 0.6593, 0.6083], ["Si", 0.0716, 0.8034, 0.7816], ["Si", 0.9097, 0.7088, 0.7251], ["O", 0.1302, 0.3394, 0.9637], ["O", 0.6079, 0.1525, 0.9258], ["O", 0.2977, 0.7013, 0.7268], ["O", 0.3532, 0.9144, 0.9285]]}, "definitions": "The barrier for holes is the channel's valence edge less the insulator's, and that for electrons is the insulator's conduction edge less the channel's. By our own rule, the glass's valence edge passes over one filled level for every 20 anions, which in oxides usually puts it 0.2 to 0.7 eV under the highest, and with nitrogen can put it further. Its conduction edge passes over up to as many empty levels that are spread over fewer than ten atoms.", "notes_on_the_results": {"why_null": "Most of this design's stacks have no gap, so charge can cross their interfaces and pin the line-up. The mean barriers are left null, as are those of each stack with no gap."}, "run_times": ["r²SCAN and HSE06 on the channel's crystal (8 atoms): 8 s on 16 vCPUs (Intel Xeon).", "melt, quench and vibrations of the glass with PET-MAD, 6 runs (114 atoms): 982 to 2,433 s each on 4 vCPUs (AMD EPYC, Intel Xeon).", "r²SCAN relaxation of the glass in the DFT code, 6 runs (114 atoms): 169 to 871 s each on 16 vCPUs (AMD EPYC).", "levels of the glass in the DFT code, once with HSE06 and twice with dielectric-dependent PBE0, 6 runs (114 atoms): 224 to 429 s each on 16 vCPUs (AMD EPYC, Intel Xeon).", "melt and quench of the insulator on the channel with PET-MAD, 10 runs (294 atoms): 911 to 2,021 s each on 16 vCPUs (AMD EPYC, Intel Xeon).", "r²SCAN relaxation of the stack in the DFT code, 10 runs (390 atoms): 237 to 1,287 s each on 16 vCPUs (AMD EPYC, Intel Xeon)."]}